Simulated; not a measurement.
{"formula": "C16H19NO3", "space_group": "P-1", "property": "effective masses", "method": {"name": "r²SCAN+rVV10 without spin–orbit coupling or phonons, as the bare bands' conductivity masses, averaged over each edge's carriers at 300 K", "program": "The DFT code and BoltzTraP2 26.3.1"}, "notes": ["A carrier's mass is the harmonic mean over directions.", "The distance to the next band is the least at one k-point, among the states within 0.1 eV of the edge.", "A density-of-states mass gives the effective density of states at 300 K, and can lie under the conductivity mass where a band isn't parabolic.", "Values are capped at 50 mₑ. A heavier mass is only rough, and the interpolation's noise can make it far too light.", "Coordinates of k are in the reciprocal axes of the conventional cell.", "The remaining notes are on the crystal's structure and ground state.", "In a crystal of molecules, the gap in r²SCAN+rVV10 was typically 35 to 45% narrower than by G₀W₀ in our tests."], "structure": {"cell": {"a": 9.169, "b": 9.322, "c": 9.39, "alpha": 103.67, "beta": 116.3, "gamma": 99.12}, "sites": [["C", "2i", 0.0314, 0.1632, 0.1414], ["C", "2i", 0.0404, 0.2473, 0.04], ["C", "2i", 0.0938, 0.6958, 0.0409], ["C", "2i", 0.1099, 0.8626, 0.8374], ["C", "2i", 0.2011, 0.2139, 0.6279], ["C", "2i", 0.1965, 0.3431, 0.7563], ["C", "2i", 0.2205, 0.7072, 0.5698], ["C", "2i", 0.2184, 0.5772, 0.4357], ["C", "2i", 0.235, 0.7196, 0.019], ["C", "2i", 0.2415, 0.8016, 0.9145], ["C", "2i", 0.2938, 0.8491, 0.5379], ["C", "2i", 0.3518, 0.6294, 0.4181], ["C", "2i", 0.3736, 0.566, 0.7685], ["C", "2i", 0.3772, 0.7214, 0.741], ["C", "2i", 0.4445, 0.7948, 0.5401], ["C", "2i", 0.4692, 0.2145, 0.279], ["H", "2i", 0.0892, 0.6311, 0.1214], ["H", "2i", 0.0723, 0.3205, 0.7482], ["H", "2i", 0.1019, 0.6947, 0.5722], ["H", "2i", 0.1323, 0.1142, 0.2013], ["H", "2i", 0.1204, 0.9324, 0.7631], ["H", "2i", 0.1186, 0.2096, 0.4993], ["H", "2i", 0.1506, 0.2674, 0.0231], ["H", "2i", 0.1297, 0.4616, 0.3761], ["H", "2i", 0.1554, 0.1033, 0.638], ["H", "2i", 0.2068, 0.8555, 0.4156], ["H", "2i", 0.2965, 0.3634, 0.8847], ["H", "2i", 0.3305, 0.2282, 0.6502], ["H", "2i", 0.3389, 0.6746, 0.0815], ["H", "2i", 0.3351, 0.9592, 0.6386], ["H", "2i", 0.3948, 0.565, 0.3403], ["H", "2i", 0.3886, 0.2901, 0.2649], ["H", "2i", 0.3922, 0.1, 0.1831], ["H", "2i", 0.4153, 0.0394, 0.9079], ["H", "2i", 0.4698, 0.1338, 0.485], ["O", "2i", 0.2156, 0.4866, 0.7215], ["O", "2i", 0.4628, 0.1533, 0.9629], ["O", "2i", 0.4975, 0.5222, 0.8301], ["N", "2i", 0.3844, 0.8348, 0.8879]], "relaxed_in": "r²SCAN+rVV10", "starting_structure": "a measured one from the Crystallography Open Database"}, "values": {"electron_mass_mₑ": 4.5, "electron_masses_by_direction_mₑ": {"at 17° from a": 2.3, "at 15° from [101]": 4.8, "at 5° from the normal to the ac plane": 33}, "electron_density_of_states_mass_mₑ": 5.1, "effective_density_of_conduction_states_at_300_K_per_cm3": 2.9e+20, "conduction_bottom_at": "near k = (0.03, 0.22, 0.02)", "distance_to_the_next_conduction_band_eV": 0.09, "hole_mass_mₑ": 22, "hole_masses_by_direction_mₑ": {"at 12° from b": 9.2, "at 6° from a": 48, "at 5° from the normal to the ab plane": "over 50"}, "hole_density_of_states_mass_mₑ": 11, "effective_density_of_valence_states_at_300_K_per_cm3": 9.6e+20, "valence_top_at": "zone-boundary point k = (0.5, −0.5, 0)", "distance_to_the_next_valence_band_eV": 0.41}, "ground_state": {"method": "r²SCAN+rVV10", "program": "dft", "energy_above_hull_meV_per_atom": 234, "magnetic_order": "none"}, "notes_on_the_results": {"notes": ["Holes, whose edge lies at the zone-boundary point k = (0.5, −0.5, 0): 9.18 mₑ at 12° from b, 48.5 at 6° from a and 180 at 5° from the normal to the ab plane, with a harmonic mean of 22.2. Their density-of-states mass, with all bands and valleys, is 11.3 mₑ. At the edge's own wavevector, the next band lies 0.53 eV lower. Among the states within 0.1 eV of the edge, that vertical distance falls to about 0.41 eV."], "on_the_method": {"known_error": "We have no test on crystals of molecules or on bands as narrow as its electrons' and holes', whose masses depend strongly on the functional, and whose real carriers often hop as small polarons."}}, "run_times": {"this_property": ["r²SCAN+rVV10 single point with band energies, 5 runs (78 atoms, 3×3×3 k-mesh): from 22 s (bands at 51 k-points) to 51 s (bands at 302 k-points) on 16 vCPUs, summing to 3.4 min.", "BoltzTraP2, band interpolation and Boltzmann transport (78 atoms, 6 bands, 313 irreducible k-points): 3 s on 4 vCPUs (AMD EPYC).", "Together these used 55 vCPU-minutes."]}}